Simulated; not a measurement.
{"formula": "MoRh3", "space_group": "P6_3/mmc", "property": "electric field gradients and quadrupole couplings", "method": {"name": "r²SCAN", "program": "dft", "known_error": "In our tests on 74 crystals, 83 quadrupole couplings of various elements lay typically 10% from the measured ones, and within 25% four times in five, though small ones can be far off."}, "notes": ["The gradients are for atoms at rest. Vzz is the tensor's principal value of largest size. A coupling is the size of eQVzz/h, for the isotope's tabulated quadrupole moment Q (Stone, IAEA, INDC(NDS)-0833, 2021)."], "caution": "Some of these results are doubtful; see the notes after them.", "structure": {"cell": {"a": 5.459, "c": 4.339}, "sites": [["Mo", "2c", "1/3", "2/3", 0.25], ["Rh", "6h", 0.8333, 0.6666, 0.25]], "relaxed_in": "r²SCAN", "starting_structure": "a measured one from the Crystallography Open Database"}, "values": {"sites": {"Mo": {"Vzz_1e21_V_per_m2": -2.31, "asymmetry": 0.0, "Vzz_axis": "along c", "isotope": "95Mo", "quadrupole_coupling_size_MHz": 1.23, "highest_NQR_line_MHz": 0.369}, "Rh": {"Vzz_1e21_V_per_m2": 1.51, "asymmetry": 0.45}}}, "ground_state": {"method": "r²SCAN", "program": "dft", "energy_above_hull_meV_per_atom": 0, "magnetic_order": "none"}, "notes_on_the_results": {"notes": ["By Löwdin's projections, Mo's d orbitals hold 5.13 electrons, and dxy + dx²−y² − (dxz + dyz)/2 − dz² is −0.03, with z along the axis of Vzz. These counts move charge from anions to cations, so they compare only between sites with like neighbours, and to about 0.03 electron. A positive imbalance makes Vzz more positive, but uneven p orbitals, which aren't counted, often outweigh it.", "At Rh, a coarser mesh of k-points may change the gradient by up to a quarter, or by 0.04 × 10²¹ V/m² where it is small."]}, "run_times": {"this_property": ["r²SCAN single point with electric field gradients (8 atoms, 4,275 k-points): 13 s on 16 vCPUs (Intel Xeon).", "r²SCAN single point with electric field gradients (8 atoms, 2,160 k-points): 14 s on 4 vCPUs (AMD EPYC).", "r²SCAN single point (8 atoms, 972 k-points): 10 s on 4 vCPUs (AMD EPYC).", "Together these used 5.1 vCPU-minutes."]}}